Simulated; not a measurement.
{"formula": "Mg2SbN3", "space_group": "Cmc2_1", "property": "surface energy and band edges", "of": {"face": "(1 1 0)", "termination": "MgSbN2, with MgN at 1.66 Å beneath it as cut"}, "method": {"name": "r²SCAN on a slab, with HSE06 for the band edges that are marked so", "program": "dft", "known_error": "In our tests on ten faces, ionisation energies were on average 0.4 eV off in HSE06 and 0.8 in r²SCAN, and up to 1.1 and 1.7 too low (MgO), and seven faces' affinities 0.3 and 0.4 eV off on average, and up to 0.9 and 1.2; the surface energy is untested."}, "notes": ["The band edges are the crystal's own, and leave out the face's states in the gap.", "The cut breaks 6.3 Mg–N (2.07 Å) and 6.3 Sb–N (2.04 Å) bonds per nm², for the two new faces together.", "The slab is bare and stoichiometric. A learned potential (PET-OMat) chose its cut and starting positions, from which r²SCAN relaxed it, with its middle held. A reconstruction may have been missed.", "The values leave out spin–orbit coupling.", "The remaining notes are on the crystal's structure and ground state.", "The gap in r²SCAN is typically 20 to 30% too narrow, by our tests."], "values": {"surface_energy_J_per_m2": 1.76, "ionisation_energy_eV": 5.7, "electron_affinity_eV": 3.72, "ionisation_energy_hse06_eV": 6.13, "electron_affinity_hse06_eV": 3.43, "gap_at_face_eV": 1.64, "empty_surface_states_below_conduction_bottom_eV": 0.34, "tensile_surface_stress_averaged_over_directions_N_per_m": -0.6, "outer_atoms_move_out_from_slab_middle_A": {"Sb": -0.18, "Mg": -0.11, "N": -0.03}}, "structure": {"cell": {"a": 10.257, "b": 5.897, "c": 5.357}, "sites": [["Mg", "8b", 0.1703, 0.1622, 0], ["Sb", "4a", 0, 0.3244, 0.4942], ["N", "4a", 0, 0.347, 0.8752], ["N", "8b", 0.1606, 0.1745, 0.3893]], "relaxed_in": "r²SCAN", "starting_structure": "a calculated one from the Materials Project", "slab": {"atoms": 36, "thickness_A": 15.3, "surface_cell": {"a": 5.36, "b": 5.92, "gamma": 90.0}}}, "ground_state": {"method": "r²SCAN", "program": "dft", "energy_above_hull_meV_per_atom": 0, "magnetic_order": "none"}, "notes_on_the_results": {"notes": ["The remaining notes are on the crystal's structure and ground state.", "An estimate puts this formula's other structure higher. It rests on a stored DFT result in the DFT code's r²SCAN+rVV10, shifted by a fit to the scale of the DFT code's r²SCAN. Only the shift depends on a structure that a learned potential relaxed."]}, "run_times": {"this_property": ["The learned potential PET-OMat, first guess at the structure, which DFT may not use (12 atoms): 8 s on 4 vCPUs (AMD EPYC).", "The learned potential PET-OMat, screening and relaxations of candidate slabs, 4 runs (at most 128 atoms): from 61 s (1 face) to 8.0 min (12 faces) on 16 vCPUs (AMD EPYC), summing to 12 min.", "r²SCAN relaxation in a fixed cell, 3 runs (cell with vacuum): from 22 s (24 atoms, 9 k-points, 4 steps) to 78 s (48 atoms, 6 k-points, 5 steps) on 4 vCPUs, summing to 2.5 min.", "r²SCAN relaxation in a fixed cell, 3 runs (cell with vacuum, 4 steps): from 14 s (36 atoms, 9 k-points) to 27 s (72 atoms, 6 k-points) on 16 vCPUs (AMD EPYC), summing to 57 s.", "r²SCAN single point, 12 runs: from 7 s (12 atoms, 72 k-points) to 68 s (48 atoms, 8 k-points, cell with vacuum) on 4 vCPUs, summing to 5.0 min.", "r²SCAN single point, 4 runs (cell with vacuum): from 15 s (36 atoms, 16 k-points) to 69 s (36 atoms, 100 k-points) on 16 vCPUs (AMD EPYC), summing to 2.3 min.", "r²SCAN single point with band energies, 3 runs (cell with vacuum): from 35 s (36 atoms, 16 k-points, bands at 28 k-points) to 74 s (72 atoms, 8 k-points, bands at 18 k-points) on 16 vCPUs (AMD EPYC), summing to 2.8 min.", "r²SCAN single point with band energies, 2 runs (12 atoms, bands at 1 k-point): 8 s (64 k-points) and 8 s (48 k-points) on 4 vCPUs (AMD EPYC).", "HSE06 single point with band energies (12 atoms, 64 k-points, bands at 2 k-points): 18 s on 16 vCPUs (AMD EPYC).", "HSE06 single point, 3 runs (cell with vacuum): from 84 s (24 atoms, 9 k-points) to 9.2 min (48 atoms, 6 k-points) on 16 vCPUs (AMD EPYC), summing to 13 min.", "Together these used 8.9 vCPU-hours.", "These runs were for 4 cuts of its faces together."]}}